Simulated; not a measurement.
{"formula": "Pb4(CO3)Cl6·H2O", "space_group": "P2_1/m", "property": "lattice thermal conductivity", "of": {"temperature_K": 300}, "method": {"name": "the phonons' Boltzmann equation with three-phonon, four-phonon and isotope scattering, and wave-like tunnelling between branches, on forces from r²SCAN+rVV10", "program": "The DFT code, phono3py 4.13 and FourPhonon 1.3, with our own scripts for the force constants", "known_error": "In our tests near 300 K, some in PBEsol, crystals that were too anharmonic for this method or had imaginary modes came out at 0.3 to 4 times the measured value."}, "notes": ["An element's sites are numbered in the order in which the structure lists them.", "Wavevectors q are in the reciprocal axes of the conventional cell.", "The vibrations are calculated without spin–orbit coupling, which can shift them with such heavy atoms.", "The remaining notes are on the crystal's structure and ground state.", "The gap in r²SCAN+rVV10 is typically 20 to 30% too narrow, by our tests.", "With spin–orbit coupling a gap in r²SCAN+rVV10 is usually too narrow, so it needn't be nearer the real one than the gap without."], "caution": "Some of these results are doubtful; see the notes after them.", "structure": {"cell": {"a": 4.176, "b": 9.162, "c": 16.496, "beta": 91.68}, "sites": [["Pb", "2e", 0.2406, 0.25, 0.4631], ["Pb", "2e", 0.2498, 0.25, 0.9856], ["Pb", "4f", 0.3065, 0.5119, 0.7675], ["H", "4f", 0.258, 0.6667, 0.3976], ["C", "2e", 0.9097, 0.25, 0.7446], ["O", "2e", 0.173, 0.25, 0.7883], ["O", "2e", 0.7466, 0.25, 0.5655], ["O", "4f", 0.2094, 0.6273, 0.2788], ["Cl", "2e", 0.2143, 0.25, 0.2821], ["Cl", "2e", 0.7576, 0.25, 0.1043], ["Cl", "4f", 0.2606, 0.5495, 0.0863], ["Cl", "4f", 0.2666, 0.5296, 0.5869]], "relaxed_in": "r²SCAN+rVV10", "starting_structure": "a measured one from the Crystallography Open Database"}, "values": {"conductivity_W_per_m_K": null}, "ground_state": {"method": "r²SCAN+rVV10", "program": "dft", "energy_above_hull_meV_per_atom": 0, "magnetic_order": "none"}, "notes_on_the_results": {"notes": ["The conductivity isn't settled, since at 300 K the calculated widths of its phonons are on average 53.8% of their frequencies, counting none as over 100%, and we trust this perturbation theory only up to 8%. Without four-phonon scattering, whose calculated rates are unsure once they are so high, the mean width would be 12.4%. The fitted force constants give no imaginary phonon.", "The solution itself came to 0.59 W/(m K), as a mean over directions. That and the figures below may be far off, and count as no values. In our tests, crystals that were too anharmonic mostly came out at 0.4 to 0.9 times their measured conductivities, but CuI at 4 times. The force constants were fitted to the forces in 70 randomly displaced supercells, with Born charges found by perturbation theory with r²SCAN.", "By direction, the solution came to 0.40 W/(m K) along a, 0.86 along b and 0.52 along c, and its principal values are 0.38, 0.54 and 0.86. The lowest lies 19° from a.", "The heat capacity is 1.78 MJ/(m³ K). In displacements as large as classical thermal motion's, the cubic forces are 16% of the harmonic ones. The strongest bonds set that figure, which says little of a loosely held atom. Over all the modes, most of which carry little heat, the phonons' widths are on average 53.8% of their frequencies, and would be 12.4% without four-phonon scattering. Four-phonon collisions make 56% of the scattering of those that carry the heat.", "Half of the heat is carried by phonons below 46 cm⁻¹, and nine tenths below 148, in a spectrum that reaches 3581 and whose widest gap runs from 1619 to 3549. Half is carried by free paths of over 0.62 nm, in modes that hold 1.4% of the heat capacity. Half is carried by phonons that are faster than 1.2 km/s, and half by those that live longer than 0.59 ps. These medians follow whichever modes still carry the heat, so more scattering can raise them. Those figures are of the mean over directions. In the worst one, half of the heat is carried by modes that hold 0.76% of the heat capacity, and the carriers' velocities have a median component that way of 1.1 km/s, and their lifetimes a median of 0.69 ps. In the best, those are 2.5%, 0.71 km/s and 0.27 ps.", "By frequency, in steps of 25 cm⁻¹ from zero, the shares of the heat are 32, 20, 24, 7, 4, 3, 3, 1 and 3%, with 3% above 225. By branch, counted from the lowest at each wavevector, the first 6 carry 6, 7, 2, 14, 6 and 3%, and the other 96 together 62%.", "These are the 8 modes with the largest shares of the heat on this mesh of 165 wavevectors, each with its number of equivalent wavevectors, its frequency, speed and lifetime, and their joint share: branch 4 at q = (1/11, 0, 0), ×2, 23 cm⁻¹, 2.9 km/s, 3.9 ps, 9.7%; branch 5 at q = (0, 0, 1/3), ×2, 22 cm⁻¹, 2.8 km/s, 2.1 ps, 4.7%; branch 1 at q = (1/11, 0, 0), ×2, 11 cm⁻¹, 1.5 km/s, 6.2 ps, 4.4%; branch 2 at q = (0, 0, 1/3), ×2, 10 cm⁻¹, 1.4 km/s, 8.2 ps, 4.3%; branch 18 at q = (2/11, 1/5, 0), ×4, 60 cm⁻¹, 2.0 km/s, 1.0 ps, 1.6%; branch 14 at q = (2/11, 0, 0), ×2, 51 cm⁻¹, 1.9 km/s, 1.9 ps, 1.5%; branch 6 at q = (1/11, 0, −1/3), ×2, 28 cm⁻¹, 2.1 km/s, 1.2 ps, 1.4%; branch 4 at q = (1/11, 0, 1/3), ×2, 23 cm⁻¹, 1.2 km/s, 4.7 ps, 1.2%. The modes nearest Γ also stand for the longer waves that the mesh misses, so their shares, and those of the lowest frequencies, depend on the mesh. The four-phonon rates are sampled at random, so the lifetime and share of a mode that is scattered mostly that way can be far off.", "It would be 26% higher without four-phonon scattering, the same with one isotope of each element, and the same by relaxation times, which treat every collision as resisting the flow. Tunnelling between modes gives 91% of it, or 0.54 W/(m K), which is left out of the shares of the heat above. In grains of 100 nm, whose walls scatter every phonon, it is 0.59 W/(m K), or 100% as much. That includes 0.54 W/(m K) of tunnelling, which was calculated again with the walls' scattering added to the modes' widths. Of the heat in those grains, tunnelling aside, half is carried below 49 cm⁻¹ and nine tenths below 150, and the lowest three branches carry 14%. With tunnelling, the conductivity within such a grain is 0.39 W/(m K) along a, 0.86 along b and 0.52 along c. Tunnelling isn't calculated again for the mean values without four-phonon scattering and with one isotope of each element, but is held at 0.54 W/(m K).", "By the fitted force constants, the lowest optical mode at Γ is 12 cm⁻¹, moving the atoms mostly along b, with 81% of its kinetic energy on Pb (45% on Pb3 and 28% on Pb1) and 11% on Cl; and the lowest mode of the waves that double the cell, at q = (0, 0, 1/2), is 7 cm⁻¹, moving the atoms mostly along b, with 76% of its kinetic energy on Pb (39% on Pb3 and 24% on Pb2) and 17% on Cl. Under 40 cm⁻¹ the fit can be off by tens of cm⁻¹, and can hide a weak instability. A mode can be low because its atoms are heavy, so these shares needn't show which atom is held most loosely.", "At 300 K its phonons are strongly damped. Heat then also shifts their frequencies, which is left out, and can change the value by a third or more. The widths and the four-phonon share may be too high, and the conductivity too low, since the crystal has stiff bonds, with phonons up to 3581 cm⁻¹, and where such bonds swing, as in a molecular ion, this method can overstate four-phonon scattering. Hydrogen's zero-point motion is large, and its effect on the force constants is left out. In our test, r²SCAN gave LiH 1.5 times its measured conductivity, and NaH 3 times a pressed pellet's.", "Its harmonic spectrum, by frozen waves, leaves it unsettled whether any mode is imaginary. The lowest came out at 5i cm⁻¹ at q = (0, 0, 1/2)."]}, "run_times": {"this_property": ["Drawing of randomly displaced supercells: 4 s on 4 vCPUs (AMD EPYC).", "r²SCAN+rVV10 single point, 74 runs: from 11 s (136 atoms, 1 k-point) to 59 s (170 atoms, 4 k-points) on 16 vCPUs (AMD EPYC), summing to 26 min.", "r²SCAN DFPT permittivity and Born charges with their ground state (34 atoms, 16 k-points, further k-points of its own for the field's response): 37 s on 16 vCPUs (AMD EPYC).", "phono3py and FourPhonon, phonon Boltzmann transport with three-phonon scattering and randomly sampled four-phonon processes, after a fit of force constants to given forces (34 atoms, 165 three-phonon q-points): 15 min on 16 vCPUs (AMD EPYC).", "Together these used 11 vCPU-hours."]}}